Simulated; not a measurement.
{"formula": "Nb2VO6", "space_group": "P4_2/mnm", "property": "refractive index and optical absorption", "method": {"name": "r²SCAN+U by independent particles, moved to HSE06's gap, without excitons, local fields, phonons or spin–orbit coupling", "program": "dft", "known_error": "We have no test on magnets, and in our tests on 54 other crystals with direct gaps over 1.2 eV, it missed the refractive index measured below the gap by 3% on average."}, "notes": ["HSE06 can hold up moments and open a false gap in a compound that is really a metal, as many with one d electron or a mixed valence are.", "The onsets share the error of HSE06's gap. In our tests on seven magnetic oxides of Ti or V, HSE06's gap was 0.9 to 2.2 eV wider than the measured one.", "The remaining notes are on the crystal's structure and ground state.", "In our tests on oxides, the gap in r²SCAN with a U missed measured ones by 0.5 eV on average, and was about as often too wide as too narrow.", "r²SCAN+U can choose the wrong magnetic order, or give one to a crystal that really has none."], "caution": "Some of these results are doubtful; see the notes after them.", "structure": {"cell": {"a": 4.778, "c": 9.097}, "sites": [["Nb", "4e", 0, 0, 0.3302], ["V", "2a", 0, 0, 0], ["O", "4f", 0.311, 0.311, 0], ["O", "8j", 0.2966, 0.2966, 0.326]], "relaxed_in": "r²SCAN+U (U = 1 eV on V)", "starting_structure": "a guess, made by putting other elements into another crystal's structure, and relaxing or resizing it with learned potentials"}, "values": {"refractive_index_at_long_wavelengths": 3.03, "electronic_permittivity": 9.18, "refractive_index_at_589_nm": 2.11, "refractive_index_at_589_nm_by_polarisation": {"across c": 1.91, "along c": 2.5}, "birefringence_at_long_wavelengths": 0.19, "birefringence_at_589_nm": 0.622, "abbe_number": null, "onset_of_direct_absorption_at_1_per_μm_eV": 0.97, "onset_above_band_gap_eV": 0.12, "onset_of_direct_absorption_at_10_per_μm_eV": 1.26, "direct_absorption_at_589_nm_per_μm": 40, "efficiency_of_an_ideal_solar_cell_0.5_μm_thick_by_direct_absorption_percent": 25.8}, "ground_state": {"method": "r²SCAN+U", "program": "dft", "energy_above_hull_meV_per_atom": 0, "magnetic_order": "antiferromagnetic"}, "notes_on_the_results": {"notes": ["Every transition is moved up by 0.53 eV, which makes the least direct gap 0.88 eV, as in HSE06. The band gap in HSE06 is 0.85 eV, and without phonons nothing is absorbed between the two.", "The transition across r²SCAN+U's least direct gap is forbidden or nearly so: its Kane energy 2|p|²/m is under 0.01 eV. No transition at that point up to 3.0 eV higher has a mean Kane energy of 1 eV.", "Some polarisation reaches 1 per μm at 0.92 eV, and at 1.05 eV all of them do, a spread of 0.14 eV. By axis, it is first reached at 1.02 eV across c and 0.92 eV along c.", "Up to 8 eV, the mean ε₂, smoothed, has peaks of 9.4 at 2.0 eV, 7.1 at 5.2 eV and 7.0 at 6.2 eV.", "Light of 589 nm lies above the direct gap, so the index there is the real part of a complex one, which we haven't tested and which can change fast with the wavelength. The mean index doesn't rise from 656 nm to 486, where it is 3.12 and 1.32, so it has no Abbe number.", "Sunlight (AM1.5G) offers 52.3 mA/cm² above the band gap of 0.85 eV, of which a film 500 nm thick on a mirror, with no reflection at its front, absorbs 49.7. With only the radiative loss of a perfect absorber with that gap, a film's efficiency would be 25.8%. That is as uncertain as the absorption near the edge.", "The shift exceeds the gap that it corrects, so the strength of the absorption near the edge is uncertain. Where that absorption is strong, the index is uncertain too, even at long wavelengths. In a magnet one shift for all transitions is crude, and those within an ion's own shell, which colour many such crystals, are missing.", "The order of its spins splits polarisations that the given structure makes alike, so the spread of the onsets is unsure, and the birefringence may owe something to that order."]}, "run_times": {"this_property": ["HSE06 single point with band energies (36 atoms, 45 k-points, bands at 3 k-points, spin-polarised): 5.1 min on 32 vCPUs (AMD EPYC).", "PBEsol+U single point (36 atoms, 12 k-points, spin-polarised): 24 s on 4 vCPUs (AMD EPYC).", "HSE06 single point (36 atoms, 45 k-points, spin-polarised): 8.2 min on 16 vCPUs (AMD EPYC).", "r²SCAN+U single point with independent-particle optics, 2 runs (36 atoms, 216 k-points, spin-polarised): 2.4 min (1 k-point for the optics, 101 empty bands) and 2.1 h (155 empty bands) on 16 vCPUs (AMD EPYC).", "Together these used 39 vCPU-hours."]}}